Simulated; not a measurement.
{"formula": "SrCr2SnO6", "space_group": "R3", "property": "band gap", "method": {"name": "HSE06, without phonons or spin–orbit coupling, but for the values that name the coupling", "program": "dft", "known_error": "In our tests on 44 magnetic insulators of 3d metals, HSE06 missed the measured gap, mostly an edge of absorption, by 0.7 eV on average, and was usually too wide."}, "notes": ["Whether the gap is direct is judged in the zone of the magnetic cell, which is twice as large as the crystal's primitive cell and folds its bands.", "Excitations within a partly filled d shell can absorb light far below this gap.", "That is with the moments along c, and is only an estimate, since a magnet's band edges may be other states in the two methods.", "The remaining notes are on the crystal's structure and ground state.", "r²SCAN+U can choose the wrong magnetic order, or give one to a crystal that really has none."], "values": {"band_gap_eV": 3.57, "gap_type": "indirect", "least_direct_gap_eV": 3.9, "band_gap_with_spin_orbit_eV": 3.57, "sizes_of_the_largest_moments_within_atomic_spheres_μB": {"Cr": 2.47}}, "structure": {"cell": {"a": 5.349, "c": 13.913}, "sites": [["Sr", "3a", 0, 0, 0], ["Cr", "3a", 0, 0, 0.2347], ["Cr", "3a", 0, 0, 0.7384], ["Sn", "3a", 0, 0, 0.5318], ["O", "9b", 0.0336, 0.3331, 0.8151], ["O", "9b", 0.1134, 0.7613, 0.3072]], "relaxed_in": "r²SCAN+U (U = 1 eV on Cr)", "starting_structure": "a calculated one from the Alexandria database"}, "ground_state": {"method": "r²SCAN+U", "program": "dft", "energy_above_hull_meV_per_atom": 97, "band_gap_eV": 2.35, "band_gap_with_spin_orbit_eV": 2.35, "magnetic_order": "antiferromagnetic"}, "notes_on_the_results": {"notes": ["Spin–orbit coupling doesn't change the gap in r²SCAN+U on this structure, and so is taken not to change HSE06's."]}, "run_times": {"this_property": ["HSE06 single point (20 atoms, 32 k-points, spin-polarised): 30 s on 16 vCPUs (AMD EPYC)."]}}